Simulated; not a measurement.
{"formula": "FeCuZn4", "space_group": "C2/m", "property": "orbital make-up of the electronic states", "method": {"name": "r²SCAN, with Löwdin's projections of the states", "program": "our DFT code", "known_error": "In our tests on 61 crystals, our DFT code and VASP agreed within 0.05 eV on a centre and 1 point on a share nine times in ten, but another choice of orbitals often changes a share by 10 to 60% of itself, and typically moves a centre by 0.1 eV, or by 0.3 for an early metal's d and 0.7 for a metal's p."}, "notes": ["Our DFT code projects the states on free atoms' orbitals, made orthogonal by Löwdin's method, and our own script averages over energy, so counts and shares are approximate.", "A shell's centre is the mean energy of the middle 80% of its filled states, over all its element's atoms, and its marks are the means around their 10% and 90% points. Its count includes its share of the bonds, so a formally empty shell has one too.", "In our tests against measurement (in arXiv:1505.05245 and arXiv:2007.11150), r²SCAN put the d states of Zn and Cd 1.6 to 3.2 eV too high.", "Energies are from the Fermi level, and states are counted down to −12 eV, or −17 for Zn 3d. A shell may have gaps between its marks, so its centre is a mean and needn't be a level. Weight in a distant band can pull a mark far out, and the centre too.", "Densities of states are of both spins, and are converged to about 5%, except beside narrow peaks and in dips. Those at the Fermi level are averaged over about 0.1 eV, so beside a steep edge they take in its tail.", "The remaining notes are on the crystal's structure and ground state.", "r²SCAN puts the magnetic metals Cr, Fe and Co too low in energy beside many of their compounds, so one that has been made can seem unstable, most of all where that element is among its competing phases.", "r²SCAN can give a metal moments that are too large, or that the real one lacks, and can choose the wrong order."], "caution": "Some of these results are doubtful; see the notes after them.", "structure": {"cell": {"a": 8.848, "b": 2.641, "c": 7.326, "beta": 114.26}, "sites": [["Fe", "2a", 0, 0, 0], ["Cu", "2c", 0, 0, 0.5], ["Zn", "4i", 0.3337, 0, 0.169], ["Zn", "4i", 0.3383, 0, 0.6667]], "relaxed_in": "r²SCAN", "starting_structure": "a calculated one from the Alexandria database"}, "values": {"filled_shells": {"Fe 3d": {"electrons_per_atom": 6.9, "centre_eV": -2.67, "lower_mark_eV": -4.5, "upper_mark_eV": -0.8}, "Cu 3d": {"electrons_per_atom": 9.8, "centre_eV": -3.46, "lower_mark_eV": -4.6, "upper_mark_eV": -2.6}, "Zn 3d": {"electrons_per_atom": 10.0, "centre_eV": -7.89, "lower_mark_eV": -8.5, "upper_mark_eV": -7.3}}, "states_at_the_fermi_level_per_eV_per_atom": 0.33, "mean_states_per_eV_per_atom_in_ranges_from_the_fermi_level": {"−1.5 to 0 eV": 0.41, "−0.3 to 0 eV": 0.31, "0 to 0.3 eV": 0.35, "0 to 1.5 eV": 0.38}, "shares_at_the_fermi_level_percent": {"Fe 3d": 38, "Cu 3d": 3, "Zn 3d": 2, "the rest": 58}, "states_at_the_fermi_level_per_eV_per_atom_of_its_element": {"Fe 3d": 0.74, "Cu 3d": 0.057, "Zn 3d": 0.008}}, "ground_state": {"method": "r²SCAN", "program": "our DFT code", "energy_above_hull_meV_per_atom": 63, "magnetic_order": "antiferromagnetic"}, "notes_on_the_results": {"notes": ["Within 1.5 eV of the Fermi level the density of states, per eV and atom and averaged over about 0.1 eV, is highest (0.65) at +1.45 eV. Within 1.5 eV of the Fermi level it is lowest (0.28) at +0.60 eV.", "The rest of the states lies in shells that aren't named, such as most elements' outer s, or in no orbital, as between the atoms. At the Fermi level it is so large that the named shells are a poor description. Most metals' empty p shells aren't projected on, so their neighbours' counts and shares take in part of that weight.", "The remaining notes are on the crystal's structure and ground state.", "The crystal's relaxation began in space group P-1 with 6 atoms in the primitive cell, and ended within 0.03 Å of the higher symmetry of space group C2/m."]}, "run_times": {"this_property": ["Our DFT code, r²SCAN single point with density of states (12 atoms, 336 k-points, 2,000-point k-mesh for the density of states, spin-polarised): 57 s on 16 vCPUs (AMD EPYC)."]}}